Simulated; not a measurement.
{"formula": "Hf3Fe2In3", "space_group": "P-62m", "property": "optical response and colour of a metal", "method": {"name": "r²SCAN", "program": "dft", "known_error": "In our tests on 21 metals, its reflectance near 633 nm missed the measured one by 4 percentage points in the median, but by 19 to 28 in copper, TiN and AuAl₂, and in an earlier test by 38 in VN."}, "notes": ["The spectrum is that of independent particles, without local fields or spin–orbit coupling. The free electrons' damping isn't calculated, but taken as 0.1 eV. The transitions between bands are smeared by 0.1 eV, and their lifetimes, which would smooth peaks and dips, are left out.", "A reflectance is a flat surface's at normal incidence, and the colour is that of its mirror reflection in daylight. They and ε are means over polarisations. The film is free-standing and has that mean ε, and the sunlight is AM1.5G. The sphere is far smaller than the wavelength, and a value for a range is a mean over photon energy.", "These are the figures of the magnetic order that is given, and can change much with that order. The plasma energy and colour can be far off if the moments are false.", "The lowest plasmon is taken as the first energy at which ε₁ rises through zero with an ε₂ under 2, or under 5 if that zero is sharp. The strongest peak of energy loss can lie far higher. Over 8 eV ε₁ often grazes zero, so the plasmon can be many eV wide, and another zero could have counted. Its energy hasn't been tested against measurement.", "The remaining notes are on the crystal's structure and ground state.", "r²SCAN puts the magnetic metals Cr, Fe and Co too low in energy beside many of their compounds, so one that has been made can seem unstable, most of all where that element is among its competing phases.", "r²SCAN can give a metal moments that are too large, or that the real one lacks, and can choose the wrong order."], "values": {"unscreened_plasma_energy_of_free_electrons_eV": 3.24, "least_unscreened_plasma_energy_over_polarisations_eV": 2.38, "polarisation_of_plasmon_and_onset": "along c", "lowest_plasmon_eV": 14.55, "interband_onset_eV": null, "reflectance_percent": {"450 nm": 52, "550 nm": 48, "633 nm": 55, "650 nm": 55}, "permittivity_at_633_nm": {"ε1": 0.65, "ε2": 22}, "interband_ε2": {"0.5 eV": 65, "0.75 eV": 44, "1 eV": 33, "1.25 eV": 28, "1.5 eV": 29, "2 eV": 21, "3 eV": 16, "5 eV": 9.8}, "colour_CIELAB": {"L*": 76, "a*": 5, "b*": -1, "C*": 5}, "sunlight_absorbed_by_an_opaque_piece_percent": 44, "daylight_through_a_10_nm_film_percent": 25, "width_of_hyperbolic_range_eV": 0.0, "absorption_of_a_small_sphere_in_water_um2_per_um3": {"400 to 700 nm": 13, "700 to 1350 nm": 4.9}, "mean_interband_ε2_from_800_to_2500_nm": 37}, "structure": {"cell": {"a": 7.265, "c": 3.322}, "sites": [["Hf", "3f", 0.4231, 0, 0], ["Fe", "2d", "1/3", "2/3", 0.5], ["In", "3g", 0.7641, 0, 0.5]], "relaxed_in": "r²SCAN", "starting_structure": "a calculated one from the Alexandria database"}, "ground_state": {"method": "r²SCAN", "program": "dft", "energy_above_hull_meV_per_atom": 83, "magnetic_order": "ferromagnetic"}, "notes_on_the_results": {"notes": ["The free electrons' plasma energy is 3.24 eV (2.4 across c and 4.5 along c). The plasmon is given for light polarised along c, where the crystal conducts best. That polarisation's ε₁ first rises through zero at 1.21 eV, but with an ε₂ of 21 that is too damped to count as a plasmon. The lowest zero that is sharp, or has little loss, is the plasmon at 14.55 eV.", "For light polarised along c, the ε₂ of the transitions between bands is already over 1 at 0.3 eV, the lowest energy that is looked at, so no onset is given. A clear window, in which it stays under 1 just above the plasmon, is looked for only where the plasmon lies under 5 eV.", "At 633 nm, by axis, ε is 2.0 + 23i across c and −2.1 + 20i along c.", "The absorption of a small sphere of it in water has no strong, clear peak between 0.5 and 5 eV, but rises to 52 μm² per μm³ by 5 eV. The sphere's plasmon needs ε₁ near −3.5 and a small ε₂.", "From 0.3 eV, the lowest energy that is looked at, to 1.21 eV, ε₁ is negative for one polarisation and positive for another, and that is the widest of several such stretches. But to count as hyperbolic it has to be larger in size than ε₂ in both, and no such range is 0.05 eV wide. Within that stretch it comes nearest at 0.88 eV, where ε is 12 + 39i across c and −29 + 35i along c."]}, "run_times": {"this_property": ["r²SCAN single point with independent-particle optics (8 atoms, 720 k-points, 148 bands, k·p interpolation between the k-points, spin-polarised): 4.6 min on 4 vCPUs (Intel Xeon)."]}}